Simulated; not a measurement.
{"formula": "KZrS2", "space_group": "R-3m", "property": "phonon-limited electrical resistivity", "method": {"name": "An attempt at harmonic phonons and their coupling to the electrons by linear response in r²SCAN, without spin–orbit coupling, and then at the Boltzmann equation, whose result our own script scales to the converged plasma energy", "program": "dft", "known_error": "In our tests, several metals that have been made had an imaginary phonon in PBEsol, and of the 48 that didn't, three had one in r²SCAN."}, "notes": ["The DFT code relaxed the crystal again in r²SCAN, where its volume is the same. Linear response gave its harmonic phonons and their coupling to the electrons, on a mesh that stands for a supercell 15 Å wide. The electrons' smearing of 0.4 eV, with which the phonons were calculated, can hide a weak charge-density wave. For the sums over the Fermi surface, the phonons and their coupling were interpolated onto a much denser mesh."], "caution": "Some of these results are doubtful; see the notes after them.", "structure": {"cell": {"a": 3.743, "c": 22.251}, "sites": [["K", "3a", 0, 0, 0], ["Zr", "3b", 0, 0, 0.5], ["S", "6c", 0, 0, 0.2339]], "relaxed_in": "r²SCAN", "starting_structure": "a calculated one from the Materials Project"}, "values": {"resistivity_300K_microohm_cm": null}, "ground_state": {"method": "r²SCAN", "program": "dft", "energy_above_hull_meV_per_atom": 2, "magnetic_order": "none"}, "notes_on_the_results": {"notes": ["No value is given. In r²SCAN it has an imaginary harmonic phonon, of 3.6i meV at q = (0.29, 0, 1.25) in the reciprocal axes of the cell that is given. The crystal may distort, or be held by its atoms' own motion, or the functional may be wrong. A mode this small can also come from too few k-points. In that phonon, Zr has 64% of the atoms' mean square displacement and S 30%. That displacement is 67% in the plane of a and b and 33% along c. Of the mean square motion between Zr and its nearest neighbours (S), 12% is along the bonds and the rest across them. There were 7 runs, in which the phonons' mesh, the k-points and the Fermi surface's mesh stood for supercells of the following widths. At 11, 34 and 91 Å, some phonons came out imaginary between the calculated wavevectors, and λ was 1.04. At 13, 39 and 105 Å, some phonons came out imaginary between the calculated wavevectors, and λ was 0.94. At 15, 30 and 105 Å, some phonons came out imaginary between the calculated wavevectors, and λ was 1.08. At 17, 34 and 101 Å, a calculated phonon was imaginary, at 1.5i meV. At 19, 38 and 113 Å, some phonons came out imaginary between the calculated wavevectors. At 22, 45 and 134 Å, a calculated phonon was imaginary, at 1.7i meV. At 26, 52 and 105 Å, a calculated phonon was imaginary, at 3.6i meV. The last run that gave numbers is the one at 15, 30 and 105 Å.", "The run's numbers follow all the same. They may be far off.", "By the Boltzmann equation, phonons give a perfect crystal 145 μΩ cm at 300 K, as the inverse of its mean conductivity. It is 101 in the plane of a and b, and 1189 along c.", "Carriers, in r²SCAN: a plasma energy of 3.65 eV, 0.41 states per eV per atom at the Fermi level, and a root mean square speed of 0.53 × 10⁶ m/s. The plasma energy is a root mean square over directions. It is 4.40 in the plane of a and b, and 1.06 along c.", "Scattering: λ = 1.08, and λ_tr = 1.73 with each collision counted by how much it turns the current. Half of λ_tr comes from phonons under 8.4 meV. The lifetime, by Drude's formula, is 2.54 fs.", "In μΩ cm, the resistivity is 1207 λ_tr over the square of the plasma energy in eV, times 0.98 for how fully 300 K excites the phonons, and times 0.95 for the rest: the current favours the states that scatter least, and the bands change within kT of the Fermi level. With only the temperature and the phonons' excitation changed, as in Ziman's formula, it rises by 0.348% per K at 300 K, and falls to 30.1 μΩ cm at 77 K, where that formula errs high. Half of the resistivity at 77 K comes from phonons under 7.9 meV.", "The mean free path, weighted by the current, is 1.41 nm. That is so short that a real crystal's resistivity would begin to saturate, below this value. A square wire 8 nm wide along a, the best of three directions at right angles, would have 112 μΩ cm, if its walls scatter every electron diffusely. Wires in other directions may differ: in our two tests on cubic metals, they gave up to 7% more in NiAl, and about twice as much in ReO₃.", "By Drude's formula, the resistivity is scaled from the plasma energy on the Fermi surface's mesh to the converged one. The mean free path isn't scaled, and its change with the mesh isn't given. With an eighth of the points on the mesh for the Fermi surface, the resistivity comes out 3% lower, and changes by up to 3% along single directions, and the wire's differs by 3%. The full mesh's density of states is within 3% of the converged one. These numbers are from the run at 15, 30 and 105 Å. The usual correction of the interpolated phonons, from a finer mesh of k-points, couldn't be had, so they are interpolated plainly, which can put λ a fifth or more off."]}, "run_times": {"this_property": ["r²SCAN single point (4 atoms, 100 k-points): 4 s on 4 vCPUs (AMD EPYC).", "r²SCAN relaxation (4 atoms, 400 k-points, 2 steps): 8 s on 4 vCPUs (Intel Xeon).", "r²SCAN relaxation (4 atoms, 2,700 k-points, 2 steps): 8 s on 16 vCPUs (Intel Xeon).", "r²SCAN DFPT electron–phonon coupling with its ground state, Boltzmann resistivity and Eliashberg equations, 3 runs (4 atoms): from 5.9 min (256 k-points, 32-point q-mesh, 10,976-point fine k- and q-mesh) to 12 min (675 k-points, 25-point q-mesh, 12,800-point fine k- and q-mesh) on 16 vCPUs, summing to 28 min.", "r²SCAN DFPT electron–phonon coupling with its ground state, Boltzmann resistivity and Eliashberg equations, completed despite an imaginary phonon, 3 runs (4 atoms): from 9.2 min (392 k-points, 49-point q-mesh, 10,584-point fine k- and q-mesh) to 58 min (800 k-points, 100-point q-mesh, 21,600-point fine k- and q-mesh) on 60 vCPUs (Intel Xeon), summing to 93 min.", "r²SCAN DFPT electron–phonon coupling with its ground state, Boltzmann resistivity and Eliashberg equations, stopped early after an imaginary phonon (4 atoms, 1,568 k-points, 196-point q-mesh): 8.4 min on 60 vCPUs (Intel Xeon).", "Together these used 109 vCPU-hours."]}}